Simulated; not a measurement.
{"formula": "Mn3ZnN", "space_group": "Pm-3m", "property": "phonon spectrum", "method": {"name": "harmonic phonons by finite displacements in r²SCAN", "program": "The DFT code for the forces and phonopy 4.13 for the interpolation, with our own scripts for the force constants and sums", "known_error": "In our tests on crystals that r²SCAN makes magnetic metals, the highest optical frequency at Γ, without any longitudinal shift, was typically 4% from the measured one and at worst 19% (12 crystals), but it gave a stable ferromagnet (hcp Co) a large imaginary mode in two programs."}, "notes": ["The force constants are from frozen waves at 4 distinct wavevectors, on a superlattice that is at least 11 Å across.", "In its magnetic state the force constants repeat in a cell 2 times the primitive one, in which modes are counted.", "The electrons are smeared by 0.15 eV, which weakens any anomaly that comes from the Fermi surface.", "The modes are counted in a larger cell than the crystal's primitive one, and each wave holds several of the crystal's own. So Γ, the zone's boundary and a wave that doubles the cell are here the larger cell's, and no frequency counts as the crystal's value at one of those.", "The sums over the modes are given whether or not the crystal survives to each temperature, and leave out anharmonicity, thermal expansion, the electrons' part and the spins' part.", "The k-points can move a metal's low modes far: in our tests a denser mesh raised one by half in one metal, and made a large imaginary one real in another.", "An instability that the Fermi surface causes between the calculated wavevectors could be missed, as could a weak one to a uniform strain.", "The Debye temperature is that of a Debye spectrum with the same mean frequency, and can lie far from the usual one, which rests on the sound waves.", "Wavevectors q are in the reciprocal axes of the conventional cell.", "The remaining notes are on the crystal's structure and ground state.", "r²SCAN can give a metal moments that are too large, or that the real one lacks, and can choose the wrong order.", "r²SCAN's large moments on Mn made several metals' volumes over 5% too large in our tests."], "caution": "The crystal's structure or ground state is in some doubt; see the notes after the results.", "values": {"has_imaginary_modes": false, "highest_frequency_cm-1": 633, "dispersion_in_the_larger_cell_cm-1": {"(ζ, 0, 0)": {"ζ = 0": [0, 0, 0, 97, 112, 112, 141, 141, 146, 160, 160, 175, 188, 188, 190, 240, 240, 244, 256, 256, 259, 274, 274, 394, 519, 552, 552, 619, 619, 629], "ζ = 1/4*": [67, 70, 96, 110, 125, 126, 138, 143, 148, 158, 159, 175, 178, 185, 186, 221, 225, 231, 238, 244, 252, 272, 280, 369, 527, 558, 570, 607, 613, 626], "ζ = 1/2": [87, 123, 128, 129, 129, 133, 135, 146, 149, 166, 167, 172, 176, 183, 186, 186, 190, 194, 230, 233, 238, 270, 311, 358, 526, 565, 569, 607, 609, 628]}, "(ζ, ζ, 0)": {"ζ = 0": [0, 0, 0, 97, 112, 112, 141, 141, 146, 160, 160, 175, 188, 188, 190, 240, 240, 244, 256, 256, 259, 274, 274, 394, 519, 552, 552, 619, 619, 629], "ζ = 1/4*": [90, 94, 110, 123, 131, 135, 140, 144, 147, 149, 162, 162, 183, 183, 201, 205, 219, 224, 224, 243, 251, 252, 296, 342, 534, 569, 575, 602, 605, 619], "ζ = 1/2": [87, 123, 128, 129, 129, 133, 135, 146, 149, 166, 167, 172, 176, 183, 186, 186, 190, 194, 230, 233, 238, 270, 311, 358, 526, 565, 569, 607, 609, 628]}, "(ζ, ζ, ζ)": {"ζ = 0": [0, 0, 0, 97, 112, 112, 141, 141, 146, 160, 160, 175, 188, 188, 190, 240, 240, 244, 256, 256, 259, 274, 274, 394, 519, 552, 552, 619, 619, 629], "ζ = 1/8*": [60, 61, 101, 104, 115, 120, 141, 142, 146, 159, 161, 172, 178, 189, 190, 229, 229, 234, 246, 249, 260, 266, 270, 366, 531, 561, 563, 611, 614, 621], "ζ = 1/4": [99, 101, 105, 110, 138, 141, 143, 144, 151, 152, 156, 159, 190, 201, 202, 204, 205, 211, 235, 237, 252, 258, 302, 316, 542, 572, 574, 598, 605, 614]}}, "density_of_states": {"bin_width_cm-1": 40, "percent_of_modes": [0, 1, 10, 24, 16, 14, 9, 3, 3, 1, 0, 0, 0, 4, 7, 9]}, "mean_frequency_cm-1": 264, "mean_frequency_by_element_cm-1": {"Mn": 211, "Zn": 143, "N": 543}, "debye_temperature_of_the_mean_frequency_K": 506, "widest_gap_cm-1": 125, "branch_groups": [{"branches": 24, "range_cm-1": [0, 394], "kinetic_energy_percent": {"Mn": 72, "Zn": 25}}, {"branches": 1, "range_cm-1": [519, 544], "kinetic_energy_percent": {"N": 92}}, {"branches": 2, "range_cm-1": [552, 576], "kinetic_energy_percent": {"N": 94}}, {"branches": 3, "range_cm-1": [597, 633], "kinetic_energy_percent": {"N": 85, "Mn": 15}}], "zero_point_energy_meV_per_atom": 49.1, "vibrational_free_energy_meV_per_atom": {"50 K": 49, "100 K": 47, "200 K": 34, "298 K": 12, "600 K": -95, "1000 K": -295}, "vibrational_entropy_J_per_K_mol_atoms": {"50 K": 1.5, "100 K": 6.9, "200 K": 17.5, "298 K": 25.5, "600 K": 41.4, "1000 K": 53.8}, "isochoric_heat_capacity_J_per_K_mol_atoms": {"50 K": 4.2, "100 K": 11.8, "200 K": 18.5, "298 K": 21.3, "600 K": 23.8, "1000 K": 24.5}, "isochoric_specific_heat_at_298_K_J_per_g_K": 0.435, "mean_on_site_force_constant_N_per_m": {"Mn": 176, "Zn": 82, "N": 255}, "rms_displacement_along_one_axis_at_298_K_Å": {"Mn": 0.074, "Zn": 0.081, "N": 0.067}, "rms_displacement_along_one_axis_at_0_K_Å": {"Mn": 0.042, "Zn": 0.043, "N": 0.05}}, "structure": {"cell": {"a": 3.942}, "sites": [["Mn", "3c", 0, 0.5, 0.5], ["Zn", "1a", 0, 0, 0], ["N", "1b", 0.5, 0.5, 0.5]], "relaxed_in": "r²SCAN", "starting_structure": "a measured one from the Crystallography Open Database"}, "ground_state": {"method": "r²SCAN", "program": "dft", "energy_above_hull_meV_per_atom": 0, "magnetic_order": "antiferromagnetic"}, "notes_on_the_results": {"notes": ["At Γ the optical modes are at 97, 112 (×2), 141 (×2), 146, 160 (×2), 175, 188 (×2), 190, 240 (×2), 244, 256 (×2), 259, 274 (×2), 394, 519, 552 (×2), 619 (×2) and 629 cm⁻¹.", "On the zone's boundary, where a wave doubles the cell, the lowest mode at each point is 87 cm⁻¹ at q = (1/2, 0, 0) and 99 cm⁻¹ at q = (1/4, 1/4, 1/4). The softest has 100% of its kinetic energy on Mn. Mn moves furthest.", "The forces are those of its calculated antiferromagnetic order at 0 K.", "The dispersion's lines are in the reciprocal axes of the conventional cell, and run from Γ up to the wave that doubles the cell in which modes are counted, so each point also has the modes that are folded onto it. A point with * is interpolated, which is least sure for the lowest branches, and can make a real mode imaginary. The moments make some equivalent directions unlike. Each line is only one of those, and its indices don't say which.", "The remaining notes are on the crystal's structure and ground state.", "In its magnetic order, a distortion strains the crystal by up to 1.1% and shifts atoms by up to 0.04 Å, which is averaged out in the structure that is given."]}, "run_times": {"this_property": ["r²SCAN single point, 35 runs (spin-polarised): from 20 s (20 atoms, 392 k-points) to 5.2 min (40 atoms, 196 k-points) on 16 vCPUs, summing to 94 min.", "phonopy, phonon spectrum and thermal properties from given force constants (10 atoms): 2 s on 4 vCPUs (AMD EPYC).", "phonopy, phonon density of states from given force constants (10 atoms): 2 s on 4 vCPUs (AMD EPYC).", "phonopy, phonon dispersion from given force constants (10 atoms): 2 s on 4 vCPUs (AMD EPYC).", "Together these used 25 vCPU-hours."]}}